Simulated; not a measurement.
{"molecule": "In(NEtMe)2", "what": "The cross section and rate for the ionisation of bis(ethylmethylamido)indium by electrons, with its polarisability, in the gas", "formula": "C6H16InN2", "ligands": {"NEtMe": "ethylmethylamido"}, "about": "Each species is calculated as one molecule in vacuum, in its lowest form found. Molecules are chosen to fill series, and some have never been made.", "series": ["The ions of M(NEtMe)2, in the gas", "The ions of In(NEtMe)X, in the gas", "The ions of InX2, in the gas", "The ions of InH₂₋ₙ(NEtMe)ₙ, in the gas", "The ions of InMe₂₋ₙ(NEtMe)ₙ, in the gas", "The ions of InCl₂₋ₙ(NEtMe)ₙ, in the gas"], "method": {"structure": "The lowest form found of the neutral, a doublet, from starts that the learned potential OrbMol-v2 proposed. It was relaxed in ωB97X-D3(BJ), in PySCF.", "cross_section": "The binary-encounter-Bethe (BEB) model of Kim and Rudd (Phys. Rev. A 50, 3954), a formula with no fitted constant, on the binding and kinetic energies of Hartree–Fock orbitals from PySCF 2.15.1. Those are in def2-TZVP. The level with the largest share (83%) of the orbital that ωB97X-D3(BJ)'s ion lacks is moved to ωB97M-V's vertical ionisation energy, as is any that lies above that, and the others keep Hartree–Fock's energies, which are often too deep. The rates depend strongly on those levels, so they're rougher than the peak. It's the total over all the ions that a collision gives, but leaves out excitation followed by autoionisation. Orbitals of like energies are listed together. Atoms beyond Ne have that basis uncontracted, and SBKJC core potentials, after Huo and Kim (Chem. Phys. Lett. 319, 576). Ionisation from those cores is left out.", "on_G₀W₀'s_levels": "The same sum, on ωB97X-D3(BJ)'s orbitals in that basis, with their binding energies from PySCF's G₀W₀ (density-fitted, by analytic continuation), and with no level moved. Each estimates a band of the photoelectron spectrum, without spin–orbit coupling, though beyond about 20 eV a real band often breaks up into satellites. Levels that DFT puts deeper than 40 eV only keep DFT's energies, and are marked so. A level's make-up is Löwdin's, in the free atoms' orbitals. Each spin has levels of its own, which only roughly stand for the ion's multiplets.", "dipole_and_polarisability": "ωB97M-V without its VV10 term, in PySCF, with all electrons in x2c-TZVPPall and diffuse functions. The polarisability is the electronic part alone, from the dipole in small static fields."}, "checks_against_measurements": ["On 13 measured peak cross sections of main-group molecules (etchants, CO2 and halides of Si, Ga, Ge and Sn), BEB on Hartree–Fock's levels is off by a mean of 1.54 Å² (20.6%), and it misses the limits that were set beforehand (20% in values, 50% in their differences, and 85% of those with the right sign). Its mean signed error is -9.8%, and its largest is 3.71 Å². Its differences between related molecules are 38% off, and 10 of the 11 that are clearly not zero have the right sign. On those 13, BEB on G₀W₀'s levels is off by 22.7%, and misses the limits too. On 7 more (alcohols, oxides of nitrogen and C2H2), which are too few to judge, the two are off by 12.5% and 20.6%, or 16.1% and 19.5% with a rough value for SiMe4.", "The rates, and the cross sections away from the peak, aren't checked.", "On 240 measured photoelectron bands up to 20 eV, of 50 small closed-shell molecules with no metal (matched in order), G₀W₀ is off by a mean of 0.24 eV (1.6%) and at most 1.0 eV, which passes the limit of 3% that was set beforehand. On 58 measured first bands of closed shells, many with heavy atoms, G₀W₀ is off by a mean of 0.15 eV (1.3%) and at most 0.5 eV, which passes the limit of 3% that was set beforehand. Radicals' aren't checked.", "On 16 measured polarisabilities (of hydrides, halides, three metallocenes and OsO4), ωB97M-V is off by a mean of 0.31 Å³ (3.6%), which passes the limit of 6% that was set beforehand, as do its trends. It had no case like this one, so this counts as unchecked."], "doubts": ["Some of these results are doubtful; see the notes after them."], "vertical_ionisation_energy_eV": {"ωB97M-V": 6.91, "PBE0-D3(BJ)": 6.64, "r²SCAN-D4": 6.55, "B2GP-PLYP-D3(BJ)": 6.94}, "Hartree–Fock_orbitals_[binding_eV,kinetic_eV,electrons]": [[7.8, 32.2, 1, "moved to the ionisation energy"], [8.6, 39.3, 2], [9.2, 38.1, 2], [11.0, 43.9, 1], [11.6, 43.7, 1], [12.6, 34.2, 1], [13.1, 37.6, 4], [13.2, 29.3, 5], [14.1, 30.8, 4], [15.2, 26.5, 4], [15.6, 30.9, 2], [16.5, 30.7, 5], [16.7, 28.8, 1], [17.0, 25.0, 4], [21.3, 38.6, 3], [21.6, 37.1, 1], [23.7, 38.9, 4], [27.0, 61.3, 4], [27.6, 114.8, 8], [27.8, 91.7, 2], [31.8, 47.4, 4], [97.0, 89.6, 6], [144.2, 59.7, 2], [305.6, 436.0, 12], [422.2, 601.9, 4]], "BEB_cross_section_Å²": {"8 eV": 0.174, "10 eV": 0.843, "12 eV": 1.8, "15 eV": 3.9, "20 eV": 9.04, "30 eV": 16.7, "50 eV": 23.4, "70 eV": 25.0, "100 eV": 24.4, "200 eV": 19.6, "500 eV": 11.7, "1000 eV": 7.13}, "its_peak": {"eV": 76, "Å²": 25.0}, "BEB_rate_coefficient_for_Maxwellian_electrons_m³_per_s": {"kT = 2 eV": {"value": 1.1e-15, "with_the_methods'_highest_and_lowest_ionisation_energies": [1.1e-15, 1.2e-15]}, "kT = 3 eV": {"value": 6.4e-15, "with_the_methods'_highest_and_lowest_ionisation_energies": [6.4e-15, 6.9e-15]}, "kT = 5 eV": {"value": 3.6e-14, "with_the_methods'_highest_and_lowest_ionisation_energies": [3.5e-14, 3.7e-14]}, "kT = 10 eV": {"value": 1.7e-13, "with_the_methods'_highest_and_lowest_ionisation_energies": [1.7e-13, 1.8e-13]}}, "on_G₀W₀'s_levels": {"G₀W₀_levels_[binding_eV,kinetic_eV,electrons,make-up]": [[7.1, 36.2, 1, "40% N 2p, 25% In 5s"], [7.7, 39.7, 2, "66% N 2p"], [8.2, 39.1, 2, "60% N 2p"], [10.1, 45.9, 1, "52% N 2p"], [10.5, 46.0, 1, "50% N 2p"], [11.9, 33.2, 1, "28% C 2p, 25% N 2p"], [12.3, 34.5, 1, "60% C 2p, 30% H 1s"], [12.3, 38.7, 2, "64% C 2p"], [12.4, 31.7, 6, "51% C 2p, 35% H 1s"], [13.2, 31.5, 4, "52% C 2p, 36% H 1s"], [14.2, 27.1, 4, "58% C 2p, 33% H 1s"], [14.5, 31.9, 2, "60% C 2p, 23% H 1s"], [15.2, 31.8, 5, "54% C 2p, 20% N 2p"], [15.4, 29.0, 1, "52% C 2p, 22% H 1s"], [15.7, 25.8, 4, "56% C 2p, 24% H 1s"], [18.9, 41.3, 2, "30% C 2p, 29% H 1s"], [19.1, 38.3, 2, "27% H 1s, 26% C 2p"], [21.0, 40.7, 4, "39% C 2s, 32% H 1s"], [23.3, 98.7, 2, "72% In 4d"], [23.6, 116.1, 8, "94% In 4d"], [23.9, 47.8, 2, "45% C 2s, 22% H 1s"], [23.9, 54.1, 2, "42% C 2s, 21% In 4d"], [26.9, 47.5, 4, "40% N 2s, 28% C 2s"], [84.5, 89.8, 6, "100% In 4p", "DFT's"], [127.6, 60.5, 2, "99% In 4s", "DFT's"], [279.7, 435.5, 12, "99% C 1s", "DFT's"], [391.3, 601.4, 4, "100% N 1s", "DFT's"]], "BEB_cross_section_Å²": {"8 eV": 0.2, "10 eV": 1.26, "12 eV": 2.43, "15 eV": 5.35, "20 eV": 11.5, "30 eV": 20.2, "50 eV": 27.3, "70 eV": 28.7, "100 eV": 27.8, "200 eV": 22.1, "500 eV": 13.0, "1000 eV": 7.94}, "its_peak": {"eV": 72, "Å²": 28.7}, "BEB_rate_coefficient_for_Maxwellian_electrons_m³_per_s": {"kT = 2 eV": 1.5e-15, "kT = 3 eV": 8.7e-15, "kT = 5 eV": 4.6e-14, "kT = 10 eV": 2.1e-13}, "agreement": "Its first level, at 7.05 eV, is 2% above ωB97M-V's vertical ionisation energy. Its peak is 15% above that on Hartree–Fock's levels, and its rate at kT = 3 eV is 35% above theirs."}, "in_ωB97M-V": {"dipole_moment_D": 0.65, "mean_polarisability_Å³": 22.5}, "atoms_in_ωB97X-D3(BJ)_Å": "In 0.000 0.000 0.000; C 1.980 1.566 2.130; C 0.612 1.327 2.753; N -0.161 0.332 2.039; C -1.445 0.076 2.666; H 1.890 1.996 1.118; H 2.542 0.620 2.052; H 2.575 2.268 2.735; H 0.068 2.293 2.829; H 0.750 0.981 3.799; H -1.306 -0.346 3.681; H -2.065 0.990 2.779; H -2.024 -0.654 2.079; C -1.654 -1.130 -2.629; C -1.326 -2.271 -1.677; N -0.946 -1.807 -0.358; C -0.683 -2.902 0.558; H -0.765 -0.507 -2.828; H -2.012 -1.512 -3.598; H -2.439 -0.483 -2.205; H -2.219 -2.923 -1.577; H -0.538 -2.913 -2.127; H -0.362 -2.518 1.539; H -1.599 -3.506 0.719; H 0.101 -3.597 0.192", "notes_on_the_results": {"doubts": ["In ωB97M-V, In(NEtMe)2⁺ at the neutral's structure is a mixture of spins (⟨S²⟩ is 0.48, against 0.00 for a pure singlet), and no energy is corrected for that."]}, "run_times": ["ωB97X-D3(BJ) relaxations of a neutral species, with its vibrations, and its single points in four functionals and with spin–orbit coupling, and its ions at that structure, its Hartree–Fock orbitals and its dipole in small fields, in PySCF (25 atoms): 2,058 s on 16 vCPUs (AMD EPYC).", "ωB97X-D3(BJ) single points of a neutral and its cation, with the neutral's Hartree–Fock orbitals and G0W0 levels, in PySCF (25 atoms): 472 s on 16 vCPUs (Intel Xeon)."]}